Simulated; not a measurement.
{"material": "amorphous Ge₀.₇Zr₀.₃O₂ on GaN", "family": "amorphous insulators on GaN and silicon carbide", "design": {"channel": "GaN", "host": "Ge", "guest": "Zr", "share": 0.3, "nitrogen": 0}, "what": "one cell of amorphous Ge₀.₇Zr₀.₃O₂", "formula": "Zr11Ge26O74", "method": "Quenched from the melt with the learned potential PET-MAD, which also gave the vibrations, and relaxed with its cell in r²SCAN (our DFT code). The gap with vibrations is from one snapshot, so its difference from the gap at rest is noisy. A gap is at Γ. It passes over one filled level for every 20 anions, and up to as many empty ones that are spread over fewer than ten atoms. The optical permittivity is from r²SCAN in VASP.", "check_against_measurements": {"summary": "Barriers for holes were compared with 18 photoemission values from three groups, mostly of simple oxides on GaN. A change of insulator within one group's values was 0.63 eV off, against 1.03 eV for predicting no change, but among the metal oxides alone it was hardly better than predicting no change. Barriers for electrons failed the same check (1.6 eV off, no better than no change), and oxynitrides, the interface's own dipole and the other properties are unchecked.", "properties": {"barrier for holes": {"bar": "missed, with an error in a change of 0.63 eV, where 0.5 was allowed and predicting no change gives 1.03", "least_change_taken_as_resolved": "0.65 eV"}}, "failed": {"barrier for electrons": "an error in a change of 1.63 eV, against a bar of 0.50 and 1.60 for predicting no change"}}, "known_limit": "Against 12 measured cases on GaN and SiC, ten of this method's conduction edges were within about 0.8 eV, as often high as low. MgO's was about 3 eV too low, and that of an oxide of Al and Ti 1.5 eV too high. So a change in the barrier for electrons between insulators was no better than predicting none.", "caveats": ["By our own rule, a cell is partly crystallised if its cations' strongest Bragg peak is over half a perfect crystal's. Glassy ones have 0.15 to 0.4 of it, and some lie between.", "The hybrid's gaps of these glasses can miss those of real films by about 2 eV either way. Silica's is 9.9 eV against a measured 8.9 (Afanas'ev and Stesmans, 2000), and MgO's barriers on GaN are 2.3 eV for holes and 0.1 for electrons, against a measured 1.2 and 2.8 (Supardan and colleagues, 2019)."], "quench_ps": 15.0, "partly_crystallised": false, "density_g_cm3": 4.177, "optical_permittivity_zz": 3.12, "gap_ev": {"r2scan": 3.782, "hse06": 4.896, "dielectric_dependent_pbe0": 6.348, "dielectric_dependent_pbe0_with_vibrations": 5.952}, "cations": {"Ge": {"anions_around": 4.154, "median_bond_angstrom": 1.752}, "Zr": {"anions_around": 6.364, "median_bond_angstrom": 2.142}}, "largest_force_left_ev_angstrom": 0.042, "structure_from_learned_potential": {"lattice_angstrom": [[11.749, 0.0, 0.0], [0.0, 11.749, 0.0], [0.0, 0.0, 11.749]], "sites_fractional": [["O", 0.9652, 0.5626, 0.2956], ["O", 0.6577, 0.6766, 0.9512], ["O", 0.7856, 0.1976, 0.0468], ["Ge", 0.4293, 0.7588, 0.0954], ["O", 0.0476, 0.3532, 0.9005], ["Zr", 0.107, 0.2559, 0.5271], ["Ge", 0.0058, 0.6442, 0.5918], ["O", 0.6049, 0.5857, 0.1699], ["O", 0.678, 0.3797, 0.1751], ["O", 0.8682, 0.5911, 0.5724], ["O", 0.8971, 0.3158, 0.2268], ["O", 0.1392, 0.913, 0.3636], ["O", 0.1958, 0.0106, 0.1917], ["O", 0.762, 0.1485, 0.5655], ["O", 0.0342, 0.7259, 0.4641], ["Zr", 0.4958, 0.4575, 0.1071], ["Ge", 0.3821, 0.4177, 0.8158], ["Zr", 0.3409, 0.6529, 0.3333], ["O", 0.1237, 0.0798, 0.5117], ["Zr", 0.5561, 0.639, 0.8246], ["O", 0.3603, 0.4804, 0.6853], ["Ge", 0.2048, 0.8532, 0.2137], ["Ge", 0.7596, 0.1755, 0.9025], ["Ge", 0.8048, 0.3284, 0.1158], ["O", 0.4372, 0.7443, 0.9441], ["O", 0.6684, 0.5193, 0.3849], ["O", 0.9766, 0.0231, 0.0994], ["O", 0.3916, 0.6289, 0.161], ["Ge", 0.326, 0.8035, 0.8607], ["O", 0.8095, 0.7964, 0.7839], ["O", 0.331, 0.4005, 0.1181], ["O", 0.8486, 0.9222, 0.463], ["Ge", 0.6302, 0.391, 0.3186], ["O", 0.175, 0.0228, 0.9618], ["O", 0.1434, 0.4147, 0.2224], ["O", 0.131, 0.2266, 0.0755], ["Zr", 0.1731, 0.4009, 0.0526], ["O", 0.739, 0.7401, 0.3258], ["Ge", 0.7905, 0.2785, 0.5028], ["O", 0.1892, 0.7626, 0.8882], ["O", 0.0215, 0.9324, 0.8366], ["Ge", 0.7543, 0.8878, 0.3453], ["O", 0.7521, 0.381, 0.6011], ["O", 0.3592, 0.7168, 0.7418], ["O", 0.4006, 0.1286, 0.9699], ["Zr", 0.287, 0.3369, 0.3047], ["Ge", 0.6298, 0.6419, 0.3044], ["Ge", 0.9663, 0.0563, 0.7763], ["Ge", 0.3249, 0.7716, 0.6065], ["O", 0.8088, 0.294, 0.8272], ["O", 0.4615, 0.2941, 0.7944], ["O", 0.0911, 0.4344, 0.471], ["Zr", 0.466, 0.9022, 0.4082], ["O", 0.9336, 0.2852, 0.4645], ["Ge", 0.684, 0.8763, 0.783], ["Ge", 0.9121, 0.8963, 0.1505], ["O", 0.6892, 0.9645, 0.6639], ["O", 0.3094, 0.4973, 0.3837], ["O", 0.0801, 0.8135, 0.1044], ["O", 0.2444, 0.1661, 0.7873], ["O", 0.9466, 0.8136, 0.2744], ["O", 0.3014, 0.8356, 0.0901], ["O", 0.574, 0.7863, 0.7493], ["O", 0.6204, 0.1416, 0.8724], ["Ge", 0.7902, 0.506, 0.6692], ["Ge", 0.1143, 0.0808, 0.0837], ["O", 0.207, 0.8625, 0.6048], ["O", 0.2532, 0.3733, 0.8844], ["O", 0.5057, 0.705, 0.3634], ["O", 0.4453, 0.8391, 0.5583], ["O", 0.129, 0.2377, 0.3491], ["Zr", 0.228, 0.0812, 0.3576], ["O", 0.1365, 0.5686, 0.0329], ["Ge", 0.7983, 0.0079, 0.576], ["Zr", 0.0729, 0.9093, 0.5216], ["O", 0.2715, 0.3107, 0.4898], ["O", 0.7985, 0.9644, 0.2272], ["O", 0.8588, 0.4306, 0.0183], ["O", 0.3331, 0.1851, 0.2717], ["O", 0.5428, 0.3214, 0.0178], ["O", 0.6642, 0.5552, 0.7266], ["O", 0.9389, 0.0029, 0.6361], ["Zr", 0.2438, 0.4819, 0.5568], ["O", 0.1508, 0.3502, 0.6699], ["O", 0.9999, 0.7776, 0.6645], ["Ge", 0.9546, 0.8018, 0.8065], ["O", 0.6591, 0.918, 0.9251], ["Ge", 0.147, 0.282, 0.801], ["O", 0.6884, 0.2789, 0.3938], ["O", 0.8359, 0.0612, 0.8465], ["O", 0.5654, 0.82, 0.1263], ["O", 0.2998, 0.66, 0.511], ["O", 0.9794, 0.7015, 0.9115], ["Ge", 0.2934, 0.0683, 0.8869], ["Ge", 0.0241, 0.6936, 0.3159], ["Zr", 0.0088, 0.3976, 0.3244], ["Ge", 0.9036, 0.3953, 0.8808], ["O", 0.8964, 0.4993, 0.7767], ["Ge", 0.1031, 0.7074, 0.9962], ["O", 0.1244, 0.5796, 0.6422], ["O", 0.1711, 0.7043, 0.2724], ["O", 0.3675, 0.0308, 0.4337], ["O", 0.8251, 0.8106, 0.0611], ["O", 0.0289, 0.1856, 0.7466], ["O", 0.4864, 0.3926, 0.2765], ["Ge", 0.5043, 0.2221, 0.9176], ["O", 0.348, 0.9447, 0.8229], ["O", 0.3399, 0.8357, 0.2997], ["Ge", 0.6799, 0.8056, 0.0232], ["O", 0.6285, 0.9465, 0.3944], ["O", 0.4543, 0.5113, 0.9109]]}, "structure_after_r2scan": {"lattice_angstrom": [[11.662, -0.149, 0.046], [-0.149, 11.665, -0.051], [0.046, -0.051, 11.913]], "sites_fractional": [["O", 0.9623, 0.5559, 0.301], ["O", 0.6562, 0.6746, 0.9532], ["O", 0.7839, 0.1939, 0.0464], ["Ge", 0.4263, 0.7586, 0.0922], ["O", 0.0452, 0.3469, 0.9003], ["Zr", 0.1043, 0.2572, 0.53], ["Ge", 0.0106, 0.6417, 0.5925], ["O", 0.6033, 0.5846, 0.1717], ["O", 0.6837, 0.3804, 0.1764], ["O", 0.8726, 0.5826, 0.5752], ["O", 0.9022, 0.3094, 0.2238], ["O", 0.1369, 0.9136, 0.3659], ["O", 0.1949, 0.0115, 0.1971], ["O", 0.7545, 0.1419, 0.5522], ["O", 0.0334, 0.724, 0.4655], ["Zr", 0.4959, 0.4575, 0.1031], ["Ge", 0.3822, 0.4185, 0.8135], ["Zr", 0.3379, 0.654, 0.3305], ["O", 0.1233, 0.0819, 0.5128], ["Zr", 0.5592, 0.6357, 0.8256], ["O", 0.3686, 0.4844, 0.6856], ["Ge", 0.2043, 0.854, 0.2179], ["Ge", 0.7581, 0.1726, 0.9039], ["Ge", 0.8079, 0.325, 0.1167], ["O", 0.4334, 0.7446, 0.9423], ["O", 0.6567, 0.519, 0.3855], ["O", 0.9771, 0.021, 0.1017], ["O", 0.3891, 0.6284, 0.1596], ["Ge", 0.3265, 0.8053, 0.8577], ["O", 0.8134, 0.8027, 0.7827], ["O", 0.3308, 0.3995, 0.1116], ["O", 0.848, 0.9144, 0.4656], ["Ge", 0.6274, 0.3892, 0.3148], ["O", 0.1802, 0.0137, 0.9723], ["O", 0.1459, 0.4165, 0.2225], ["O", 0.131, 0.2255, 0.0753], ["Zr", 0.1713, 0.4004, 0.0535], ["O", 0.7394, 0.7365, 0.3273], ["Ge", 0.7853, 0.2769, 0.5014], ["O", 0.1887, 0.7651, 0.8915], ["O", 0.0308, 0.9429, 0.8225], ["Ge", 0.7571, 0.885, 0.3461], ["O", 0.7496, 0.3733, 0.6065], ["O", 0.3527, 0.7213, 0.7373], ["O", 0.3964, 0.137, 0.9696], ["Zr", 0.2877, 0.3395, 0.3048], ["Ge", 0.6253, 0.6414, 0.305], ["Ge", 0.9658, 0.0629, 0.7665], ["Ge", 0.324, 0.7761, 0.604], ["O", 0.8038, 0.2949, 0.8308], ["O", 0.4602, 0.2941, 0.7933], ["O", 0.0972, 0.4361, 0.4702], ["Zr", 0.467, 0.9071, 0.4089], ["O", 0.9308, 0.2878, 0.4667], ["Ge", 0.6864, 0.8782, 0.7859], ["Ge", 0.9154, 0.8913, 0.1533], ["O", 0.6874, 0.9677, 0.6696], ["O", 0.3218, 0.4975, 0.3861], ["O", 0.0766, 0.8122, 0.1079], ["O", 0.229, 0.1601, 0.7939], ["O", 0.9452, 0.8093, 0.2771], ["O", 0.2998, 0.8355, 0.0953], ["O", 0.575, 0.7845, 0.7536], ["O", 0.6177, 0.1388, 0.8706], ["Ge", 0.7929, 0.4998, 0.6731], ["Ge", 0.1166, 0.0785, 0.0874], ["O", 0.2076, 0.8668, 0.6002], ["O", 0.2513, 0.3757, 0.8816], ["O", 0.5032, 0.7103, 0.3601], ["O", 0.4473, 0.8458, 0.5578], ["O", 0.1252, 0.2385, 0.3514], ["Zr", 0.2279, 0.0835, 0.3613], ["O", 0.1296, 0.5686, 0.031], ["Ge", 0.7925, 0.0036, 0.5728], ["Zr", 0.0703, 0.9093, 0.5222], ["O", 0.2727, 0.3089, 0.4869], ["O", 0.8036, 0.9622, 0.2307], ["O", 0.8647, 0.4293, 0.0216], ["O", 0.3303, 0.1873, 0.2701], ["O", 0.552, 0.3257, 0.012], ["O", 0.668, 0.5509, 0.7305], ["O", 0.9338, 0.0045, 0.6315], ["Zr", 0.2514, 0.483, 0.5566], ["O", 0.1613, 0.3522, 0.6682], ["O", 0.0024, 0.776, 0.6648], ["Ge", 0.9599, 0.808, 0.8046], ["O", 0.6641, 0.9183, 0.9277], ["Ge", 0.1449, 0.285, 0.7979], ["O", 0.6863, 0.2809, 0.3919], ["O", 0.8403, 0.0632, 0.8468], ["O", 0.5643, 0.8198, 0.1237], ["O", 0.3009, 0.6632, 0.5079], ["O", 0.9769, 0.7098, 0.9112], ["Ge", 0.29, 0.0686, 0.8898], ["Ge", 0.0204, 0.6902, 0.3193], ["Zr", 0.0104, 0.3918, 0.3267], ["Ge", 0.9031, 0.3955, 0.8835], ["O", 0.8998, 0.4976, 0.7789], ["Ge", 0.0997, 0.709, 0.997], ["O", 0.1309, 0.5809, 0.6407], ["O", 0.1678, 0.7031, 0.2732], ["O", 0.3692, 0.0356, 0.4323], ["O", 0.8246, 0.8073, 0.0647], ["O", 0.0246, 0.1954, 0.7284], ["O", 0.4847, 0.3858, 0.2677], ["Ge", 0.5057, 0.2252, 0.9145], ["O", 0.3495, 0.9486, 0.8235], ["O", 0.3385, 0.838, 0.3031], ["Ge", 0.6807, 0.8054, 0.0242], ["O", 0.6335, 0.9473, 0.3978], ["O", 0.4536, 0.5109, 0.9113]]}, "run_times": ["r²SCAN and HSE06 on the channel's crystal in our DFT code (4 atoms): 11 s on 16 vCPUs (Intel Xeon).", "melt, quench and vibrations of the glass with PET-MAD, 6 runs (111 atoms): 2,036 to 2,471 s each on 4 vCPUs (AMD EPYC).", "r²SCAN relaxation of the glass in our DFT code, 6 runs (111 atoms): 193 to 718 s each on 16 vCPUs (AMD EPYC, Intel Xeon).", "levels of the glass in our DFT code, once with HSE06 and twice with dielectric-dependent PBE0, 6 runs (111 atoms): 294 to 1,999 s each on 16 vCPUs (AMD EPYC, Intel Xeon).", "melt and quench of the insulator on the channel with PET-MAD, 10 runs (297 atoms): 1,372 to 2,050 s each on 16 vCPUs (AMD EPYC).", "r²SCAN relaxation of the stack in our DFT code, 10 runs (387 atoms): 404 to 2,737 s each on 16 vCPUs (AMD EPYC, Intel Xeon)."]}